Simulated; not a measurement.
{"material": "amorphous SiO₂/largely crystalline HfO₂ with an oxide layer of 50% Hg and 50% La", "family": "dipole layers between amorphous silica and largely crystalline hafnia", "design": {"dopant": "La", "codopant": "Hg", "share": 50}, "added_cations_1e14_per_cm2": {"Hg": 3.63, "La": 3.63}, "method": "Learned potentials made this structure. NEP89 quenched the two films, and PET-MAD relaxed them, and then, with every mass set to 25 u, melted the middle of the stack at 5000 K, held it at 3200 K for 4.5 ps, cooled it to 1400 K in 9 ps and then to 100 K, and relaxed it. r²SCAN at 500 eV (PAW, Γ point, dipole correction) then relaxed it for up to 12 steps, towards 0.12 eV/Å. Atoms tagged 0 stayed where the potentials put them, and those tagged 2 moved as one body. The undoped stacks' and crystalline oxides' values were calculated beforehand in the DFT code, with the same PAW files. A threshold shift is the vacuum step of a blank, which is the same stack with a layer of HfO₂, less this stack's.", "check_against_measurements": "This method missed its check: for six elements, differences between mean shifts were 0.32 V off, where 0.25 was allowed and predicting no change gives 0.44. That supports a large change's direction, and not its size. The other quantities are unchecked. No measured shift was compared for Hg.", "limits": "There is no silicon channel, gate metal or fixed charge, and the layer was put at the interface by hand. The potentials have no explicit long-range electrostatics. PET-MAD's energies favour large dipoles more than r²SCAN's do, so it probably exaggerates differences between layers. The slab's free faces can set its gap. The melt's height is fixed by an assumed volume for each oxide, which the added thickness mostly repeats.", "note": "This is one small glass. Its step scatters from glass to glass by 0.6 to 1.2 V, depending on the layer, so only the mean of many is a prediction. A state's shares are as the DFT code divides it among the atoms, and another division would give other shares.", "zero_of_the_shifts": "The blank only adds HfO₂ to HfO₂, which should shift nothing, yet its vacuum step lies 0.26 ± 0.05 V from that of the stack with no layer, for an unknown cause. So the zero of these shifts is unsure by about that much, and those from the blank were mostly more negative than the measured ones.", "left_out_of_the_mean_because": "the gap was under 0.2 eV", "r2SCAN": {"vacuum_step_hafnia_less_silica_eV": -1.242, "slab_gap_eV": 0.047, "highest_filled_state_shares": {"Si": 0.0, "O": 0.95, "Hf": 0.05, "La": 0.0, "Hg": 0.0}, "lowest_empty_state_shares": {"Si": 0.01, "O": 0.8, "Hf": 0.01, "La": 0.01, "Hg": 0.16}, "threshold_shift_V": -0.591, "largest_force_left_eV_per_angstrom": 0.138, "dopants": {"Hg": {"effective_coordination_number": 2.03, "oxygen_bond_angstrom": 2.111, "share_of_its_oxygens_on_Si": 0.43, "share_of_its_oxygens_on_Hf": 0.43}, "La": {"effective_coordination_number": 5.94, "oxygen_bond_angstrom": 2.469, "share_of_its_oxygens_on_Si": 0.43, "share_of_its_oxygens_on_Hf": 0.57}}, "Si_O_Si_bridges": 43, "oxygens_on_one_Si": 10, "O_O_bonds": 0}, "structure_from_the_learned_potentials": {"cell_angstrom": [10.5, 10.5, 30.0], "elements": "Si O O O O Si O Si O O O O O O O O Si O O O O Si Si O Si Si Si Si O O O O O O O O O Si O O O Si Si O O O Si O Si Si Si Si O O Si O O O O O O O Si Si O O Si Si O Si O O Hf O O O Hf O O Hf O Hf Hf Hf O O O Hf Hf Hf O O O O O O O O O O O Hf O Hf Hf O O O Hf Hf O Hf O Hf O O O O O Hf Hf O O O O O Hf O O O O Hf Hf O Hf O O O O O O O Hf Hf O La O O Hg La La O O Hg O Hg O La O Hg O O", "tags": "111110011001101000000000011101110111111111001001100110110110101100000001212111111121211212121212122122221121111111212222212221112212211122221222111111111111111111", "positions_angstrom": [[1.504, 9.578, 11.61], [5.687, 3.683, 11.335], [0.936, 3.367, 14.237], [4.011, 6.972, 11.218], [4.163, 0.185, 10.643], [8.188, 0.898, 7.12], [1.486, 5.811, 5.471], [4.119, 0.349, 12.263], [1.557, 8.0, 11.428], [5.612, 6.841, 7.468], [10.018, 4.666, 8.73], [8.139, 3.48, 10.363], [10.131, 7.002, 15.374], [2.063, 1.444, 8.091], [8.835, 9.107, 10.575], [3.98, 1.221, 6.142], [5.26, 0.381, 6.713], [0.76, 6.857, 7.786], [5.217, 0.581, 8.314], [10.128, 4.132, 6.224], [8.543, 2.496, 7.447], [6.962, 6.324, 8.266], [1.515, 7.2, 6.38], [6.756, 0.891, 6.308], [4.861, 9.972, 9.422], [2.455, 6.618, 11.288], [9.301, 2.426, 10.828], [9.889, 3.428, 13.668], [9.312, 0.175, 6.146], [4.149, 1.927, 12.61], [7.267, 5.742, 11.927], [4.304, 4.387, 13.524], [3.102, 7.544, 6.594], [0.071, 10.027, 12.265], [5.244, 10.008, 13.008], [2.629, 10.203, 12.605], [6.264, 9.348, 10.05], [1.475, 3.934, 15.672], [1.619, 10.335, 10.201], [10.374, 1.752, 9.702], [6.499, 5.425, 9.51], [5.17, 3.211, 12.811], [1.259, 4.335, 6.185], [4.125, 8.691, 8.729], [1.684, 5.798, 10.037], [7.865, 5.227, 7.401], [2.407, 1.551, 6.461], [8.251, 5.783, 16.819], [9.442, 5.588, 15.721], [0.943, 5.465, 8.608], [9.067, 4.085, 7.48], [7.746, 9.15, 9.398], [9.207, 2.091, 14.333], [0.387, 9.993, 8.01], [8.965, 10.07, 11.876], [1.894, 2.783, 16.693], [1.448, 0.438, 5.765], [8.58, 1.106, 11.462], [4.186, 6.914, 14.278], [7.754, 7.709, 8.699], [10.036, 3.227, 12.06], [8.077, 10.421, 8.465], [6.958, 4.597, 10.856], [3.306, 5.593, 13.929], [0.643, 8.482, 5.828], [5.111, 9.277, 6.389], [0.287, 9.986, 6.387], [4.492, 8.036, 7.272], [2.027, 2.975, 5.727], [0.948, 0.635, 9.012], [1.867, 4.512, 7.688], [0.136, 4.631, 16.375], [8.48, 9.587, 22.99], [0.789, 2.522, 20.634], [4.599, 9.58, 24.476], [6.12, 0.792, 18.782], [10.165, 0.798, 20.321], [3.525, 0.887, 18.696], [5.966, 9.598, 20.541], [4.795, 0.055, 17.33], [8.96, 4.11, 18.898], [4.67, 7.954, 20.349], [0.645, 0.825, 24.087], [5.297, 7.61, 16.006], [7.365, 0.838, 22.707], [8.767, 6.037, 20.773], [6.68, 7.846, 14.719], [5.897, 0.833, 24.101], [7.875, 6.033, 18.902], [3.237, 6.071, 22.996], [0.786, 6.335, 20.122], [1.79, 9.573, 24.515], [6.475, 7.378, 19.487], [4.599, 6.074, 24.478], [3.841, 6.025, 20.742], [1.792, 6.07, 24.515], [4.992, 5.85, 16.835], [7.044, 6.086, 24.529], [1.794, 2.572, 24.514], [1.161, 4.233, 18.852], [4.649, 4.33, 22.513], [0.647, 7.824, 24.092], [4.645, 0.828, 22.515], [0.646, 4.323, 24.091], [2.146, 2.497, 18.968], [5.114, 1.193, 15.898], [4.602, 2.582, 24.47], [5.924, 2.46, 20.683], [7.404, 2.584, 19.323], [10.144, 7.953, 20.408], [3.41, 2.525, 20.833], [4.702, 0.763, 20.409], [7.398, 2.679, 17.186], [10.325, 4.379, 20.346], [9.892, 0.837, 22.503], [3.887, 9.062, 16.186], [9.897, 7.832, 22.508], [4.65, 7.823, 22.518], [9.85, 9.587, 24.461], [5.896, 4.333, 24.103], [8.482, 6.086, 22.996], [3.522, 9.605, 20.949], [7.367, 7.835, 22.71], [7.045, 2.584, 24.523], [7.042, 9.584, 24.52], [8.65, 9.547, 20.873], [4.749, 4.161, 20.38], [3.7, 7.911, 18.674], [2.118, 0.823, 22.699], [9.851, 6.081, 24.469], [8.711, 2.551, 20.902], [8.48, 2.587, 22.992], [3.235, 9.574, 22.998], [2.526, 5.14, 15.336], [7.385, 9.466, 19.14], [3.735, 3.97, 18.7], [9.894, 4.335, 22.507], [2.123, 7.822, 22.706], [7.367, 4.34, 22.712], [2.119, 4.322, 22.701], [0.632, 1.21, 18.5], [9.853, 2.583, 24.463], [5.898, 7.83, 24.105], [3.235, 2.575, 22.993], [6.257, 9.065, 17.345], [6.894, 0.73, 14.47], [9.134, 4.718, 14.332], [2.225, 5.817, 12.722], [9.107, 8.678, 15.746], [2.604, 5.996, 18.312], [9.642, 2.06, 16.998], [8.649, 0.092, 16.096], [0.69, 9.58, 20.308], [2.223, 9.834, 15.318], [6.407, 2.806, 13.73], [6.024, 4.097, 16.626], [8.606, 0.808, 18.952], [5.956, 7.593, 12.508], [8.914, 7.943, 18.758], [0.224, 0.558, 14.468], [8.086, 9.597, 13.087], [6.464, 4.576, 19.373]]}, "structure_after_r2SCAN": {"cell_angstrom": [10.5, 10.5, 30.0], "elements": "Si O O O O Si O Si O O O O O O O O Si O O O O Si Si O Si Si Si Si O O O O O O O O O Si O O O Si Si O O O Si O Si Si Si Si O O Si O O O O O O O Si Si O O Si Si O Si O O Hf O O O Hf O O Hf O Hf Hf Hf O O O Hf Hf Hf O O O O O O O O O O O Hf O Hf Hf O O O Hf Hf O Hf O Hf O O O O O Hf Hf O O O O O Hf O O O O Hf Hf O Hf O O O O O O O Hf Hf O La O O Hg La La O O Hg O Hg O La O Hg O O", "tags": "111110011001101000000000011101110111111111001001100110110110101100000001212111111121211212121212122122221121111111212222212221112212211122221222111111111111111111", "positions_angstrom": [[1.513, 9.532, 11.583], [5.64, 3.483, 11.232], [0.967, 3.365, 13.764], [4.022, 6.852, 11.286], [4.148, 0.111, 10.676], [8.188, 0.898, 7.12], [1.486, 5.811, 5.471], [4.136, 0.189, 12.299], [1.591, 7.963, 11.383], [5.612, 6.841, 7.468], [10.018, 4.666, 8.73], [7.998, 3.28, 10.176], [10.012, 6.566, 15.375], [2.063, 1.444, 8.091], [8.883, 9.018, 10.511], [3.98, 1.221, 6.142], [5.26, 0.381, 6.713], [0.76, 6.857, 7.786], [5.217, 0.581, 8.314], [10.128, 4.132, 6.224], [8.543, 2.496, 7.447], [6.962, 6.324, 8.266], [1.515, 7.2, 6.38], [6.756, 0.891, 6.308], [4.861, 9.972, 9.422], [2.445, 6.556, 11.288], [9.152, 2.25, 10.697], [9.874, 3.189, 13.469], [9.312, 0.175, 6.146], [4.209, 1.752, 12.679], [7.251, 5.482, 11.897], [4.262, 4.256, 13.347], [3.102, 7.544, 6.594], [0.067, 9.938, 12.251], [5.261, 9.806, 13.006], [2.616, 10.111, 12.641], [6.277, 9.36, 10.043], [1.456, 3.577, 15.28], [1.622, 10.363, 10.223], [10.275, 1.647, 9.631], [6.478, 5.4, 9.5], [5.177, 3.073, 12.744], [1.259, 4.335, 6.185], [4.125, 8.691, 8.729], [1.696, 5.758, 10.038], [7.865, 5.227, 7.401], [2.407, 1.551, 6.461], [8.255, 5.056, 16.767], [9.392, 5.114, 15.615], [0.943, 5.465, 8.608], [9.067, 4.085, 7.48], [7.745, 9.149, 9.379], [9.433, 1.808, 14.229], [0.387, 9.993, 8.01], [8.968, 9.912, 11.845], [1.789, 2.194, 16.012], [1.448, 0.438, 5.765], [8.49, 0.937, 11.451], [4.152, 6.671, 14.374], [7.754, 7.709, 8.699], [9.855, 3.102, 11.872], [8.077, 10.421, 8.465], [6.895, 4.417, 10.749], [3.282, 5.406, 13.875], [0.643, 8.482, 5.828], [5.111, 9.277, 6.389], [0.287, 9.986, 6.387], [4.492, 8.036, 7.272], [2.027, 2.975, 5.727], [0.948, 0.635, 9.012], [1.867, 4.512, 7.688], [0.169, 4.173, 16.168], [8.76, 8.65, 22.893], [1.06, 1.612, 20.647], [4.879, 8.643, 24.379], [6.412, -0.016, 18.748], [10.405, -0.148, 20.218], [3.82, 0.064, 18.621], [6.231, 8.685, 20.436], [5.134, -0.521, 17.208], [9.17, 3.253, 18.78], [4.902, 7.036, 20.21], [0.925, -0.112, 23.99], [5.318, 6.925, 16.15], [7.644, -0.099, 22.61], [9.033, 5.112, 20.688], [6.72, 7.193, 14.829], [6.176, -0.104, 24.004], [8.079, 5.167, 18.837], [3.517, 5.134, 22.899], [1.02, 5.353, 19.926], [2.07, 8.636, 24.418], [6.701, 6.501, 19.366], [4.879, 5.137, 24.381], [4.087, 5.127, 20.618], [2.071, 5.133, 24.418], [5.004, 4.99, 16.594], [7.324, 5.149, 24.432], [2.074, 1.634, 24.417], [1.261, 3.131, 18.612], [4.929, 3.393, 22.416], [0.927, 6.886, 23.994], [4.925, -0.109, 22.418], [0.926, 3.386, 23.993], [2.417, 1.556, 19.116], [5.338, 0.745, 15.839], [4.882, 1.645, 24.373], [6.191, 1.588, 20.628], [7.637, 1.684, 19.246], [10.398, 7.012, 20.315], [3.696, 1.595, 20.787], [5.003, -0.152, 20.346], [7.598, 1.938, 17.086], [10.53, 3.458, 20.265], [10.172, -0.1, 22.406], [4.034, 8.558, 16.246], [10.176, 6.894, 22.411], [4.929, 6.885, 22.421], [10.129, 8.649, 24.364], [6.176, 3.396, 24.006], [8.762, 5.149, 22.899], [3.784, 8.671, 20.789], [7.647, 6.897, 22.613], [7.325, 1.647, 24.426], [7.322, 8.647, 24.423], [8.939, 8.637, 20.771], [5.006, 3.27, 20.311], [4.126, 6.869, 18.373], [2.398, -0.114, 22.602], [10.13, 5.144, 24.372], [9.0, 1.677, 20.769], [8.76, 1.65, 22.895], [3.515, 8.637, 22.9], [2.529, 4.806, 15.251], [7.664, 8.595, 19.056], [3.9, 3.037, 18.662], [10.174, 3.398, 22.41], [2.402, 6.884, 22.609], [7.647, 3.403, 22.615], [2.398, 3.385, 22.604], [0.928, 0.375, 18.42], [10.132, 1.646, 24.366], [6.178, 6.893, 24.008], [3.515, 1.637, 22.895], [6.472, 8.357, 17.29], [7.052, 0.648, 14.296], [9.034, 4.384, 14.194], [2.185, 5.786, 12.735], [9.149, 8.328, 15.608], [2.78, 4.993, 18.144], [10.063, 1.712, 17.059], [8.842, -0.218, 15.858], [0.94, 8.635, 20.136], [2.317, 9.297, 15.403], [6.43, 2.756, 13.688], [6.153, 3.309, 16.494], [8.87, -0.089, 18.846], [6.005, 7.384, 12.606], [9.15, 7.043, 18.687], [0.421, 0.238, 14.471], [8.094, 9.332, 13.03], [6.669, 3.695, 19.27]]}, "run_times": ["melt and quench of 2 cells with the learned potential PET-MAD, 64 runs (162 atoms): 2,483 to 5,645 s each on 4 vCPUs (AMD EPYC, Intel Xeon).", "r²SCAN relaxation, 117 runs (162 atoms): 129 to 1,489 s each on 16 vCPUs (AMD EPYC, Intel Xeon).", "HSE06 single point, 3 runs (162 atoms): 426 to 849 s each on 16 vCPUs (AMD EPYC, Intel Xeon)."]}